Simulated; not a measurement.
{"formula": "LaH2", "space_group": "Fm-3m", "property": "relaxed structure and ground state", "method": {"name": "revPBE+D3", "program": "dft", "in_general": "The crystal is relaxed with density functional theory in a plane-wave PAW code, using revPBE+D3, with spin. That is revPBE, a GGA functional, with the D3(BJ) correction for dispersion forces. DFT starts from a learned potential's guess (PET-MAD or PET-OMat) where that lies near the starting structure, and from the starting structure too where the guess goes far. A few collinear magnetic orders are tried wherever a moment survives, and the relaxation keeps the starting symmetry unless such an order lowers it. All this is at 0 K, for perfectly ordered crystals, without zero-point energy, spin–orbit coupling or a Hubbard U."}, "values": {"volume_Å3_per_atom": 14.5, "density_g_per_cm3": 5.38, "formation_energy_eV_per_atom": -0.649, "band_gap_eV": 0.0, "magnetic_order": "none"}, "structure": {"cell": {"a": 5.582}, "sites": [["La", "4a", 0, 0, 0], ["H", "8c", 0.25, 0.25, 0.25]], "relaxed_in": "revPBE+D3", "starting_structure": "a measured one from the Crystallography Open Database", "before_relaxation": {"space_group": "Fm-3m", "cell": {"a": 5.658}, "sites": [["La", "4a", 0, 0, 0], ["H", "8c", 0.25, 0.25, 0.25]]}}, "measured": ["Measured at an unlisted temperature: a = 5.658 Å (Zeitschrift für Physikalische Chemie (Frankfurt Am Main) 114, 45, 1979; COD 1538926). The relaxed volume is 4.0% smaller."], "notes_on_the_results": {"notes": ["Relaxed LaH₂: space group Fm-3m, 3 atoms in the primitive cell, 14.50 Å³ per atom, 5.38 g/cm³", "Neighbours: La has 8 H at 2.42 Å and 12 La at 3.95 Å [LaH₈ cube]. H has 4 La at 2.42 Å.", "Formation energy: −0.649 eV per atom, from double hcp La (space group P6_3/mmc) and H₂ molecules.", "Magnetism: no moments. No lower state came from starting with parallel or opposed spins.", "Band gap (revPBE+D3): none, so it is a metal. The density of states at the Fermi level, averaged over about 0.1 eV, is 0.32 per eV per atom."]}, "run_times": {"this_calculation": ["revPBE+D3 single point, 8 runs: from 4 s (3 atoms, 6×6×6 k-mesh, spin-polarised) to 6 s (6 atoms, 512 k-points, spin-polarised, light settings) on 4 vCPUs (Intel Xeon), summing to 37 s.", "revPBE+D3 relaxation, 2 runs (3 atoms): 4 s (9×9×9 k-mesh, 4 steps) and 8 s (17×17×17 k-mesh, 5 steps) on 4 vCPUs (Intel Xeon).", "revPBE+D3 single point with band energies (3 atoms, 1,024 k-points, bands at 177 k-points): 5 s on 4 vCPUs (Intel Xeon).", "s-dftd3, D3 dispersion energies at several volumes (3 atoms): 1 s on 4 vCPUs (AMD EPYC).", "Together these used 3.7 vCPU-minutes."]}}